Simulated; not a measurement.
{"formula": "NaAgCa2Br6", "space_group": "R3", "property": "orbital make-up of the electronic states", "method": {"name": "r²SCAN+rVV10, with Löwdin's projections of the states", "program": "our DFT code", "known_error": "In our tests on 61 crystals, our DFT code and VASP agreed within 0.05 eV on a centre and 1 point on a share nine times in ten, but another choice of orbitals often changes a share by 10 to 60% of itself, and typically moves a centre by 0.1 eV, or by 0.3 for an early metal's d and 0.7 for a metal's p."}, "notes": ["Our DFT code projects the states on free atoms' orbitals, made orthogonal by Löwdin's method, and our own script averages over energy, so counts and shares are approximate.", "A shell's centre is the mean energy of the middle 80% of its filled states, over all its element's atoms, and its marks are the means around their 10% and 90% points. Its count includes its share of the bonds, so a formally empty shell has one too.", "Energies are from the valence-band top, and states are counted down to −12 eV, or −17 for Br 4p. A shell may have gaps between its marks, so its centre is a mean and needn't be a level. Weight in a distant band can pull a mark far out, and the centre too.", "The shares of the highest filled and the lowest empty state are means over any states that are degenerate with them. Those within 0.3 eV can differ, since a flatter band nearby can outweigh that state.", "The empty d shell of Ca is projected on for the shares, and not for the counts.", "The d shell of Ca is wide enough to take in part of the neighbours' states, so its weight in the filled states can be too high.", "These states are calculated without spin–orbit coupling, which would split Br 4p.", "The remaining notes are on the crystal's structure and ground state.", "r²SCAN+rVV10 puts Cu's and Ag's filled d levels too high, so such a compound's gap is typically 1 to 2 eV too narrow, and can close."], "caution": "Some of these results are doubtful; see the notes after them.", "structure": {"cell": {"a": 7.212, "c": 19.768}, "sites": [["Na", "3a", 0, 0, 0], ["Ag", "3a", 0, 0, 0.4996], ["Ca", "3a", 0, 0, 0.1919], ["Ca", "3a", 0, 0, 0.6912], ["Br", "9b", 0.0193, 0.3516, 0.7657], ["Br", "9b", 0.0245, 0.6713, 0.2649]], "relaxed_in": "r²SCAN+rVV10", "starting_structure": "a calculated one from the Alexandria database"}, "values": {"filled_shells": {"Ag 4d": {"electrons_per_atom": 9.9, "centre_eV": -1.69, "lower_mark_eV": -2.9, "upper_mark_eV": -0.2}, "Br 4p": {"electrons_per_atom": 5.7, "centre_eV": -1.95, "lower_mark_eV": -3.1, "upper_mark_eV": -0.8}}, "shares_within_0.3_eV_of_the_valence_band_top_percent": {"Br 4p": 55, "Ag 4d": 41, "Ca 3d": 1, "the rest": 2}, "shares_within_0.3_eV_of_the_conduction_band_bottom_percent": {"Br 4p": 6, "Ca 3d": 2, "the rest": 91}, "shares_of_the_highest_filled_state_percent": {"Br 4p": 58, "Ag 4d": 40, "Ca 3d": 1, "the rest": 1}, "shares_of_the_lowest_empty_state_percent": {"Br 4p": 4, "Ca 3d": 1, "the rest": 96}}, "ground_state": {"method": "r²SCAN+rVV10", "program": "our DFT code", "energy_above_hull_meV_per_atom": 20, "magnetic_order": "none"}, "notes_on_the_results": {"notes": ["The rest of the states lies in shells that aren't named, such as most elements' outer s, or in no orbital, as between the atoms. At the conduction-band bottom it is so large that the named shells are a poor description. Most metals' empty p shells aren't projected on, so their neighbours' counts and shares take in part of that weight."]}, "run_times": {"this_property": ["Our DFT code, r²SCAN+rVV10 single point with density of states, 2 runs (10 atoms, 5×5×5 k-mesh, 10×10×10 k-mesh for the density of states): 48 to 58 s each on 16 vCPUs (Intel Xeon).", "Of these, the runs added for the analysis of the shells (methods run: r²SCAN+rVV10) used 13 vCPU-minutes.", "Of these, the runs added for the analysis of the band edges (methods run: r²SCAN+rVV10) used 15 vCPU-minutes.", "A calculation may also rest on runs that weren't added for it."]}}